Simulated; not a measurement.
{"formula": "Cs2CdSn3Se8", "space_group": "P2_12_12_1", "property": "the gap and the moments in a hybrid functional", "method": {"name": "a hybrid functional, starting from the crystal as relaxed in r²SCAN+rVV10", "program": "dft", "settings": {"hybrid": "r2SCANh"}, "run_in": "r²SCANh", "as_run": ["The DFT code calculated the crystal as relaxed in r²SCAN+rVV10, with no atom moved, in r²SCANh, which has 10% exact exchange at every range, with the rest of exchange and correlation from r²SCAN."], "in_general": "Bands and any moments are made self-consistent in the hybrid from the ground state's magnetic order, with atoms held and without spin–orbit coupling. The less a crystal screens, the more exact exchange it needs. In our tests against 125 nonmagnetic solids' measured gaps, HSE06 was mostly nearer where PBE0 gave under 5 eV, which averaged 0.5 too wide. PBE0 was nearer above. Beyond 6.5 eV both fell short. The DFT code gives the levels and the moments, and our own scripts find the band edges among them."}, "notes": ["The DFT code calculated the crystal as relaxed in r²SCAN+rVV10, with no atom moved, in r²SCANh, which has 10% exact exchange at every range, with the rest of exchange and correlation from r²SCAN."], "structure": {"cell": {"a": 7.962, "b": 12.67, "c": 18.559}, "sites": [["Cs", "4a", 0.2442, 0.1844, 0.1565], ["Cs", "4a", 0.249, 0.8787, 0.0499], ["Cd", "4a", 0.0169, 0.9978, 0.3461], ["Sn", "4a", 0.0077, 0.479, 0.6535], ["Sn", "4a", 0.2341, 0.4258, 0.9847], ["Sn", "4a", 0.2393, 0.4433, 0.3231], ["Se", "4a", 0.0088, 0.1163, 0.9499], ["Se", "4a", 0.0151, 0.107, 0.7376], ["Se", "4a", 0.0253, 0.8751, 0.2298], ["Se", "4a", 0.0337, 0.8682, 0.4587], ["Se", "4a", 0.2358, 0.6323, 0.1588], ["Se", "4a", 0.2352, 0.6239, 0.9542], ["Se", "4a", 0.2411, 0.8596, 0.8506], ["Se", "4a", 0.2411, 0.6418, 0.3546]], "relaxed_in": "r²SCAN+rVV10", "starting_structure": "a measured one from the Crystallography Open Database"}, "values": {"band_gap_by_r²SCANh_in_eV": 2.07}, "notes_on_the_results": {"notes": ["Band gap (r²SCANh): 2.07 eV, direct, at Γ. r²SCAN+rVV10's own gap is 1.53 eV, and direct."]}, "run_times": {"this_calculation": ["r²SCANh single point with band energies (56 atoms, 4 k-points, bands at 1 k-point): 4.5 min on 32 vCPUs (AMD EPYC)."]}}